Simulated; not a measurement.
{"formula": "BaMn2P2", "space_group": "I4/mmm", "property": "relaxed structure and ground state", "method": {"name": "HSEsol", "program": "dft", "in_general": "The crystal is relaxed with density functional theory in a plane-wave PAW code, using HSEsol, a hybrid of PBEsol with a quarter of exact exchange at short range, with spin. DFT starts from a learned potential's guess (PET-MAD or PET-OMat) where that lies near the starting structure, and from the starting structure too where the guess goes far. A few collinear magnetic orders are tried wherever a moment survives, and the relaxation keeps the starting symmetry unless such an order lowers it. All this is at 0 K, for perfectly ordered crystals, without zero-point energy, spin–orbit coupling, a Hubbard U or long-range dispersion forces. Here r²SCAN relaxes each crystal first and searches its magnetic orders. HSEsol then relaxes it again on a coarser k-mesh, and its energy is corrected to the usual mesh by the change that r²SCAN shows between the two. In HSE06, where we tested it, that leaves an error of about 2 meV per atom in an insulator, and up to 20 in a metal. Where both functionals give a crystal no moments and a gap of over 0.15 eV, and r²SCAN shows that the coarser mesh displaces its structure, that is corrected in the same way.", "caveats": ["HSEsol keeps HSE06's screening length, which HSE06's authors chose partly by its agreement with 13 solids' measured band gaps, and this crystal may have been among them."]}, "structure": {"cell": {"a": 4.049, "c": 12.985}, "sites": [["Ba", "2a", 0, 0, 0], ["Mn", "4d", 0, 0.5, 0.25], ["P", "4e", 0, 0, 0.3581]], "relaxed_in": "HSEsol", "starting_structure": "a measured one from the Crystallography Open Database", "before_relaxation": {"space_group": "I4/mmm", "cell": {"a": 4.037, "c": 13.061}, "sites": [["Ba", "2a", 0, 0, 0], ["Mn", "4d", 0, 0.5, 0.25], ["P", "4e", 0, 0, 0.357]]}}, "values": {"volume_Å3_per_atom": 21.29, "density_g_per_cm3": 4.82, "formation_energy_eV_per_atom": -1.035, "band_gap_eV": 0.95, "least_direct_gap_eV": 1.22, "magnetic_order": "antiferromagnetic", "net_spin_moment_μB_per_formula_unit": 0.0, "largest_atomic_spin_moment_μB": 4.01}, "measured": ["The calculation began from the structure of COD 7221162 (Zeitschrift fuer Naturforschung, Teil B. Anorganische Chemie, Organische Chemie (33,1978-41,1986) 35 141 1980)."], "notes_on_the_results": {"notes": ["Relaxed BaMn₂P₂: space group I4/mmm, 5 atoms in the primitive cell, 21.29 Å³ per atom, 4.82 g/cm³", "Neighbours: Ba has 8 P at 3.40 Å [BaP₈ cube]. Mn has 4 P at 2.46 Å and 4 Mn at 2.86 Å [MnP₄ tetrahedron]. P has 4 Mn at 2.46 Å and 4 Ba at 3.40 Å. The shortest Ba–Mn distance is 3.83 Å.", "Formation energy: −1.035 eV per atom, from bcc Ba (space group Im-3m), antiferromagnetic δ-Mn (space group Im-3m, not its usual form) and black P (space group Cmce; measured enthalpies usually start from red P or else from white P, which lies higher).", "Magnetism: antiferromagnetic, with no net moment. Spins are opposed in all of the Mn–Mn pairs at 2.86 Å and in none at 4.05 Å. The spins form alternating (101) layers, 1.9 Å apart. The moments within atomic spheres, whose radii are about 0.4 of each atom's shortest bond and so grow with it, are Mn ±4.01 μB. r²SCAN searched the magnetic orders from 23 collinear starts, and its best with opposed spins was then relaxed in HSEsol, as were parallel spins. In HSEsol it lies 446 meV per Mn below them, give or take 50 on these k-meshes. So that difference isn't given as the energy between orders. In r²SCAN itself, the best order with opposed spins lies 507 meV per Mn below parallel spins. The parallel state has little or no gap there.", "r²SCAN had relaxed the crystal to 21.30 Å³ per atom.", "Band gap (HSEsol): 0.95 eV, indirect, from a point near k = (0.03, 0.02, 0) to a point near k = (0, 0, 0.67). The least direct gap is 1.22 eV, at a point near k = (0, 0, 0.67). On this structure r²SCAN's gap is 0.47 eV, and its least direct gap is 0.66 eV. Here k is in the reciprocal axes of the conventional cell."]}, "run_times": {"this_calculation": ["The learned potential PET-OMat, first guess at the structure, which DFT may not use (5 atoms): 7 s on 4 vCPUs (AMD EPYC).", "r²SCAN single point, 30 runs: from 3 s (5 atoms, 400 k-points, light settings) to 12 s (5 atoms, 800 k-points, spin-polarised) on 4 vCPUs (AMD EPYC), summing to 3.2 min.", "r²SCAN single point, 7 runs (spin-polarised): from 5 s (20 atoms, 98 k-points, light settings) to 15 s (20 atoms, 128 k-points, light settings) on 16 vCPUs, summing to 58 s.", "r²SCAN relaxation, 4 runs (5 atoms, spin-polarised): from 8 s (200 k-points, 2 steps) to 15 s (400 k-points, 6 steps) on 4 vCPUs (AMD EPYC), summing to 48 s.", "r²SCAN relaxation, 8 runs (spin-polarised): from 4 s (10 atoms, 96 k-points, 2 steps) to 17 s (20 atoms, 72 k-points, 7 steps) on 16 vCPUs (AMD EPYC), summing to 82 s.", "HSEsol single point, 5 runs (5 atoms, spin-polarised): from 15 s (75 k-points) to 75 s (147 k-points) on 16 vCPUs, summing to 4.0 min.", "HSEsol relaxation, 2 runs (5 atoms, 147 k-points, spin-polarised, 5 steps): 3.5 to 4.2 min each on 16 vCPUs (AMD EPYC).", "r²SCAN single point with band energies, 4 runs (5 atoms, 400 k-points, spin-polarised): from 8 s (bands at 13 k-points) to 19 s (bands at 128 k-points) on 4 vCPUs (AMD EPYC), summing to 44 s.", "HSEsol single point with band energies (5 atoms, 75 k-points, bands at 5 k-points, spin-polarised): 41 s on 16 vCPUs (AMD EPYC).", "Together these used 4.2 vCPU-hours."]}}